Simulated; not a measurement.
{"formula": "Mg14CoBi", "space_group": "P-6m2", "property": "magnetic ground state among collinear orders", "method": {"name": "r²SCAN", "program": "dft", "known_error": "On metals of V to Ni other than oxides and halides in our tests, it told rightly whether a magnet has a net moment or is an antiferromagnet in 82 of 96, made strong magnets' net moments 14% too large on average, and gave moments to 13 of 22 that have no magnetic order. Its competing phases and elements may have used any of our builds. Put on one zero, their energies agreed within 0.13 meV per atom in nine of ten, but about one magnetic run in fifty ended in another state."}, "notes": ["The moments are spins alone, and a site's is that within a sphere whose radius is about 0.4 of its atom's shortest bond.", "The values with spin–orbit coupling rest on a further run, with no atom moved and the spins started along c. All the others leave it out.", "r²SCAN puts the magnetic metals Cr, Fe and Co too low in energy beside many of their compounds, so one that has been made can seem unstable, most of all where that element is among its competing phases.", "Plain r²SCAN's moments in the antiferromagnetic metals that we tested were about right where the measured ones are large, but 1 to 2 μB too high where those are about 2 μB or less. Plain r²SCAN also gives moments, small or large, to many metals that have no magnetic order."], "caution": "Some of these results are doubtful; see the notes after them.", "values": {"magnetic_order": "antiferromagnetic", "kind_of_order_is_decided_in_this_method": true, "net_moment_μB_per_formula_unit": 0.0, "site_moments_μB": {"Co": [1.86, -1.86]}, "with_spin_orbit": {"sizes_of_spin_moments_μB": {"Co": 1.86}}, "without_it_on_the_same_k_points": {"sizes_of_spin_moments_μB": {"Co": 1.86}}, "list_of_orders_from_another_structure_or_filling": [{"order": "the ground state's order (spins opposed in 2/3 of the Co–Co pairs at 6.28 Å and all at 10.19 Å)", "energy_meV_per_magnetic_atom": -152}, {"order": "spins opposed in 2/3 of the Co–Co pairs at 6.28 Å and none at 10.19 Å", "energy_meV_per_magnetic_atom": -127}, {"order": "spins opposed in none of the Co–Co pairs at 6.28 Å and all at 10.19 Å", "energy_meV_per_magnetic_atom": -30}, {"order": "parallel spins", "energy_meV_per_magnetic_atom": 0}]}, "structure": {"cell": {"a": 6.296, "c": 10.201}, "sites": [["Mg", "2g", 0, 0, 0.252], ["Mg", "3j", 0.8358, 0.1642, 0], ["Mg", "3k", 0.8326, 0.1674, 0.5], ["Mg", "6n", 0.4972, 0.5028, 0.2339], ["Co", "1c", "1/3", "2/3", 0], ["Bi", "1d", "1/3", "2/3", 0.5]], "relaxed_in": "r²SCAN", "starting_structure": "a calculated one from the Alexandria database"}, "ground_state": {"method": "r²SCAN", "program": "dft", "energy_above_hull_meV_per_atom": 102}, "notes_on_the_results": {"notes": ["By their coarse meshes of k-points, the list's energies can be several meV off.", "Spins are opposed in 2/3 of the Co–Co pairs at 6.30 Å. The spins form alternating (101) layers, 4.8 Å apart. With its spins parallel, the net moment is 1.52 μB per formula unit, which counts the spin outside the spheres too.", "This is the lowest state found from five collinear starts. The list's distances and energies, per Co, are from rougher runs with fewer k-points, on the structure to which parallel spins first relaxed. With the two compared states relaxed and with the full k-points, this state lies 34 meV per Co below parallel spins. The list leaves out the state without moments, which lies at +242.", "Parallel spins gain 129 meV per Co by a distortion that changes the crystal's symmetry, to which an opposed order led, and the comparison allows for that.", "In its magnetic order, a distortion strains the crystal by up to 0.2% and shifts atoms by up to 0.02 Å, which is averaged out in the structure that is given.", "The list is from before parallel spins gained 129 meV per Co, so its differences hold much of that gain, and aren't couplings of the spins."]}}